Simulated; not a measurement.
{"formula": "Rb3LaCe2S6", "space_group": "C2/m", "property": "refractive index and optical absorption", "method": {"name": "r²SCAN+rVV10 by independent particles, moved to HSE06's gap, without excitons, local fields, phonons or spin–orbit coupling", "program": "dft", "known_error": "We have no test on magnets, and in our tests on 54 other crystals with direct gaps over 1.2 eV, it missed the refractive index measured below the gap by 3% on average."}, "notes": ["Spin–orbit coupling, which is left out, splits a partly filled f shell, and may change the gap and this spectrum markedly.", "The onsets share the error of HSE06's gap. We have no test on such magnets, and in our tests on 44 magnetic insulators of 3d metals HSE06 missed the measured gap by 0.7 eV on average.", "Coordinates of k are in the reciprocal axes of the conventional cell.", "The remaining notes are on the crystal's structure and ground state.", "r²SCAN leaves the 4f electron of trivalent Ce at the Fermi level, which can make an insulator a metal. A partly filled 4f shell has several states in r²SCAN, and a calculation can end in one that is up to 0.1 eV per atom above the lowest.", "r²SCAN+rVV10 can choose the wrong magnetic order, or give one to a crystal that really has none."], "caution": "Some of these results are doubtful; see the notes after them.", "values": {"refractive_index_at_long_wavelengths": 1.99, "electronic_permittivity": 3.95, "refractive_index_at_589_nm": 2.04, "refractive_index_at_589_nm_by_polarisation": {"perpendicular to the ab plane": 1.97, "along a": 2.08, "along b": 2.08}, "birefringence_at_long_wavelengths": 0.091, "birefringence_at_589_nm": 0.106, "abbe_number": 24, "onset_of_direct_absorption_at_1_per_μm_eV": 3.05, "onset_above_band_gap_eV": 0.06, "onset_of_direct_absorption_at_10_per_μm_eV": 5.39, "direct_absorption_at_589_nm_per_μm": 0, "efficiency_of_an_ideal_solar_cell_0.5_μm_thick_by_direct_absorption_percent": 3.3}, "structure": {"cell": {"a": 7.379, "b": 12.782, "c": 7.983, "beta": 107.95}, "sites": [["Rb", "2a", 0, 0, 0], ["Rb", "4g", 0, 0.3335, 0], ["La", "2d", 0, 0.5, 0.5], ["Ce", "4h", 0, 0.1666, 0.5], ["S", "4i", 0.2306, 0, 0.6999], ["S", "8j", 0.2347, 0.3319, 0.6998]], "relaxed_in": "r²SCAN+rVV10", "starting_structure": "a calculated one from the Alexandria database"}, "ground_state": {"method": "r²SCAN+rVV10", "program": "dft", "energy_above_hull_meV_per_atom": 0, "magnetic_order": "ferromagnetic", "kind_of_order_is_decided_in_this_method": false}, "notes_on_the_results": {"notes": ["Every transition is moved up by 2.16 eV, which makes the least direct gap 3.01 eV, as in HSE06. The band gap in HSE06 is 2.99 eV, and without phonons nothing is absorbed between the two.", "The transition across r²SCAN+rVV10's least direct gap, at the zone-boundary point k = (0, 1, 0), is weak: its Kane energy 2|p|²/m is 0.03 eV, as a mean over polarisations. The first transition at that point whose mean Kane energy is 1 eV or more lies 2.30 eV higher.", "The polarisations' onsets lie close together: their spread, from where one reaches 1 per μm to where all do, is 0.05 eV.", "Up to 10 eV, the mean ε₂, smoothed by 0.1 eV, has peaks of 0.29 at 3.2 eV, 5.1 at 6.2 eV, 5.0 at 6.9 eV and 6.7 at 8.8 eV.", "Sunlight (AM1.5G) offers 1.9 mA/cm² above the band gap of 2.99 eV, of which a film 500 nm thick on a mirror, with no reflection at its front, absorbs 1.4. With only the radiative loss of a perfect absorber with that gap, a film's efficiency would be 3.3%. That is as uncertain as the absorption near the edge.", "The shift exceeds the gap that it corrects, so the strength of the absorption near the edge is uncertain. Where that absorption is strong, the index is uncertain too, even at long wavelengths. In a magnet one shift for all transitions is crude, and those within an ion's own shell, which colour many such crystals, are missing. r²SCAN+rVV10 misplaces the f levels of La and Ce, so the transitions from or to them are unreliable.", "The remaining notes are on the crystal's structure and ground state.", "The magnetic order is undecided, since the lowest states are too close to rank with confidence.", "The gap depends on the order: in r²SCAN+rVV10 and on the same k-points, another state, with opposed spins and no net moment, has a gap that is 0.09 eV wider.", "Beside the open 4f shell of trivalent Ce, the gap in r²SCAN+rVV10 usually opens at the 4f levels, and one of this size was typically a third of HSE06's in our tests."]}, "run_times": {"this_property": ["HSE06 single point with band energies (12 atoms, 3×3×3 k-mesh, bands at 5 k-points, spin-polarised): 2.5 min on 16 vCPUs (AMD EPYC).", "r²SCAN+rVV10 single point with independent-particle optics, 2 runs (12 atoms, 108 k-points, spin-polarised): 55 s (1 k-point for the optics, 56 empty bands) and 12 min (100 empty bands, k·p interpolation between the k-points) on 16 vCPUs (AMD EPYC).", "Together these used 4.3 vCPU-hours."]}}